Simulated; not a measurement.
{"formula": "YAg3Ti4O12", "space_group": "Im-3", "property": "phonon spectrum", "method": {"name": "harmonic phonons by finite displacements in r²SCAN", "program": "The DFT code for the forces and phonopy 4.13 for the interpolation, with our own scripts for the force constants and sums", "known_error": "In our tests on crystals that r²SCAN makes magnetic metals, the highest optical frequency at Γ, without any longitudinal shift, was typically 4% from the measured one and at worst 19% (12 crystals), but it gave a stable ferromagnet (hcp Co) a large imaginary mode in two programs."}, "notes": ["The force constants are from frozen waves at 3 distinct wavevectors, on a superlattice that is at least 13 Å across.", "The electrons are smeared by 0.15 eV, which weakens any anomaly that comes from the Fermi surface.", "The sums over the modes are given whether or not the crystal survives to each temperature, and leave out anharmonicity, thermal expansion, the electrons' part and the spins' part.", "The k-points can move a metal's low modes far: in our tests a denser mesh raised one by half in one metal, and made a large imaginary one real in another.", "The spectrum is that of this magnetic state, and weak moments that the real metal lacks could hide an instability.", "An instability that the Fermi surface causes between the calculated wavevectors could be missed, as could a weak one to a uniform strain.", "The Debye temperature is that of a Debye spectrum with the same mean frequency, and can lie far from the usual one, which rests on the sound waves.", "The dispersion's lines are in the reciprocal axes of the conventional cell, and run from Γ up to the wave that doubles the primitive cell. A point with * is interpolated, which is least sure for the lowest branches, and can make a real mode imaginary.", "The remaining notes are on the crystal's structure and ground state.", "Without a U, r²SCAN can turn an insulating oxide or halide with moments into a metal.", "r²SCAN can give a metal moments that are too large, or that the real one lacks, and can choose the wrong order."], "caution": "Some of these results are doubtful; see the notes after them.", "values": {"has_imaginary_modes": null, "highest_frequency_cm-1": 785, "optical_frequencies_at_gamma_cm-1": [6, 6, 6, 84, 84, 85, 85, 85, 116, 116, 116, 121, 131, 131, 131, 155, 155, 183, 183, 183, 247, 247, 247, 294, 294, 294, 335, 335, 335, 349, 349, 349, 351, 351, 351, 356, 407, 407, 407, 408, 408, 410, 410, 461, 461, 461, 461, 479, 507, 507, 507, 520, 520, 520, 742, 742, 742], "frequencies_at_zone_boundary_cm-1": {"N": [42, 54, 74, 78, 81, 97, 103, 105, 105, 109, 112, 121, 128, 134, 139, 158, 166, 199, 203, 204, 221, 228, 231, 232, 237, 251, 253, 264, 268, 292, 292, 295, 304, 307, 311, 328, 347, 350, 354, 371, 377, 384, 404, 420, 437, 447, 459, 466, 472, 472, 480, 491, 496, 515, 516, 523, 669, 682, 745, 748], "H": [86, 86, 86, 92, 92, 92, 108, 108, 108, 110, 110, 110, 132, 139, 139, 139, 162, 162, 162, 174, 174, 174, 187, 187, 206, 206, 206, 209, 209, 209, 288, 294, 294, 329, 329, 329, 371, 371, 371, 387, 387, 398, 398, 398, 448, 448, 448, 473, 473, 473, 496, 496, 496, 496, 496, 501, 687, 687, 687, 785]}, "dispersion_cm-1": {"(ζ, 0, 0)": {"ζ = 0": [0, 0, 0, 6, 6, 6, 84, 84, 85, 85, 85, 116, 116, 116, 121, 131, 131, 131, 155, 155, 183, 183, 183, 247, 247, 247, 294, 294, 294, 335, 335, 335, 349, 349, 349, 351, 351, 351, 356, 407, 407, 407, 408, 408, 410, 410, 461, 461, 461, 461, 479, 507, 507, 507, 520, 520, 520, 742, 742, 742], "ζ = 1/2*": [59, 61, 82, 84, 84, 86, 92, 95, 101, 102, 114, 117, 117, 124, 131, 135, 149, 157, 177, 198, 198, 214, 223, 230, 234, 249, 255, 259, 265, 271, 297, 307, 309, 311, 313, 345, 359, 364, 372, 372, 375, 384, 389, 433, 442, 444, 453, 462, 463, 486, 487, 487, 496, 507, 515, 519, 620, 713, 721, 768], "ζ = 1": [86, 86, 86, 92, 92, 92, 108, 108, 108, 110, 110, 110, 132, 139, 139, 139, 162, 162, 162, 174, 174, 174, 187, 187, 206, 206, 206, 209, 209, 209, 288, 294, 294, 329, 329, 329, 371, 371, 371, 387, 387, 398, 398, 398, 448, 448, 448, 473, 473, 473, 496, 496, 496, 496, 496, 501, 687, 687, 687, 785]}, "(ζ, ζ, 0)": {"ζ = 0": [0, 0, 0, 6, 6, 6, 84, 84, 85, 85, 85, 116, 116, 116, 121, 131, 131, 131, 155, 155, 183, 183, 183, 247, 247, 247, 294, 294, 294, 335, 335, 335, 349, 349, 349, 351, 351, 351, 356, 407, 407, 407, 408, 408, 410, 410, 461, 461, 461, 461, 479, 507, 507, 507, 520, 520, 520, 742, 742, 742], "ζ = 1/4*": [35, 39, 60, 67, 83, 84, 88, 91, 96, 104, 116, 119, 120, 128, 128, 150, 160, 160, 177, 180, 183, 190, 209, 229, 232, 241, 264, 282, 291, 301, 303, 311, 327, 335, 346, 346, 351, 358, 370, 376, 384, 394, 418, 430, 434, 439, 444, 447, 463, 474, 492, 497, 501, 508, 519, 522, 572, 731, 743, 746], "ζ = 1/2": [42, 54, 74, 78, 81, 97, 103, 105, 105, 109, 112, 121, 128, 134, 139, 158, 166, 199, 203, 204, 221, 228, 231, 232, 237, 251, 253, 264, 268, 292, 292, 295, 304, 307, 311, 328, 347, 350, 354, 371, 377, 384, 404, 420, 437, 447, 459, 466, 472, 472, 480, 491, 496, 515, 516, 523, 669, 682, 745, 748]}, "(ζ, ζ, ζ)": {"ζ = 0": [0, 0, 0, 6, 6, 6, 84, 84, 85, 85, 85, 116, 116, 116, 121, 131, 131, 131, 155, 155, 183, 183, 183, 247, 247, 247, 294, 294, 294, 335, 335, 335, 349, 349, 349, 351, 351, 351, 356, 407, 407, 407, 408, 408, 410, 410, 461, 461, 461, 461, 479, 507, 507, 507, 520, 520, 520, 742, 742, 742], "ζ = 1/2*": [66, 66, 66, 86, 86, 86, 102, 102, 102, 109, 109, 125, 147, 147, 147, 186, 186, 186, 221, 221, 221, 239, 239, 263, 263, 263, 271, 271, 280, 280, 280, 290, 308, 308, 308, 328, 328, 328, 347, 376, 376, 376, 407, 407, 407, 439, 439, 476, 484, 484, 491, 491, 491, 520, 520, 520, 715, 715, 715, 722], "ζ = 1": [86, 86, 86, 92, 92, 92, 108, 108, 108, 110, 110, 110, 132, 139, 139, 139, 162, 162, 162, 174, 174, 174, 187, 187, 206, 206, 206, 209, 209, 209, 288, 294, 294, 329, 329, 329, 371, 371, 371, 387, 387, 398, 398, 398, 448, 448, 448, 473, 473, 473, 496, 496, 496, 496, 496, 501, 687, 687, 687, 785]}}, "density_of_states": {"bin_width_cm-1": 40, "percent_of_modes": [0, 5, 13, 8, 6, 9, 6, 7, 8, 6, 5, 8, 9, 1, 0, 0, 1, 2, 2, 1]}, "mean_frequency_cm-1": 305, "mean_frequency_by_element_cm-1": {"Ag": 134, "Y": 101, "Ti": 247, "O": 383}, "debye_temperature_of_the_mean_frequency_K": 584, "widest_gap_cm-1": 0, "zero_point_energy_meV_per_atom": 56.6, "vibrational_free_energy_meV_per_atom": {"50 K": 56, "100 K": 54, "200 K": 43, "298 K": 23, "600 K": -75, "1000 K": -262}, "vibrational_entropy_J_per_K_mol_atoms": {"50 K": 1.9, "100 K": 6.4, "200 K": 15.5, "298 K": 22.9, "600 K": 38.5, "1000 K": 50.8}, "isochoric_heat_capacity_J_per_K_mol_atoms": {"50 K": 3.9, "100 K": 9.4, "200 K": 16.8, "298 K": 20.3, "600 K": 23.6, "1000 K": 24.4}, "isochoric_specific_heat_at_298_K_J_per_g_K": 0.511, "mean_on_site_force_constant_N_per_m": {"Ag": 152, "Y": 90, "Ti": 211, "O": 164}, "rms_displacement_along_one_axis_at_298_K_Å": null, "rms_displacement_along_one_axis_at_0_K_Å": null}, "structure": {"cell": {"a": 7.594}, "sites": [["Ag", "6b", 0, 0.5, 0.5], ["Y", "2a", 0, 0, 0], ["Ti", "8c", 0.25, 0.25, 0.25], ["O", "24g", 0, 0.1917, 0.2805]], "relaxed_in": "r²SCAN", "starting_structure": "a calculated one from the Open Quantum Materials Database"}, "ground_state": {"method": "r²SCAN", "program": "dft", "energy_above_hull_meV_per_atom": 44, "magnetic_order": "ferromagnetic"}, "notes_on_the_results": {"notes": ["The mode of 6 cm⁻¹ at Γ is within the calculation's noise of zero, and so might be imaginary.", "The zone's boundary is listed only where a wave doubles the cell. The softest mode there has 72% of its kinetic energy on Y and 16% on Ti, and moves the atoms mostly across the wavevector. Y moves furthest.", "The spectrum has no gap wider than 6 cm⁻¹.", "A mode at Γ or on the zone's boundary is too soft, beside the calculation's noise, to be sure of its frequency or that it's real, so the displacements are unsettled and may be far off, and the sums at 50 to 200 K are less sure than the rest.", "It's calculated as a metal, without LO–TO splitting, so if the real crystal has a gap, the top of each band of modes may be too low.", "The forces are those of its calculated ferromagnetic order at 0 K.", "The remaining notes are on the crystal's structure and ground state.", "The ground state's Fermi level lies about 0.4 eV below a gap of about 0.8 eV, with 2 holes between them for every 20 atoms."]}, "run_times": {"this_property": ["r²SCAN single point (20 atoms, 6×6×6 k-mesh, spin-polarised): 35 s on 4 vCPUs (Intel Xeon).", "r²SCAN single point, 28 runs (spin-polarised): from 37 s (20 atoms, 6×6×6 k-mesh) to 2.6 min (40 atoms, 108 k-points) on 16 vCPUs, summing to 37 min.", "phonopy, phonon spectrum and thermal properties from given force constants (20 atoms): 2 s on 4 vCPUs (AMD EPYC).", "phonopy, phonon density of states from given force constants (20 atoms): 1 s on 4 vCPUs (Intel Xeon).", "phonopy, phonon dispersion from given force constants (20 atoms): 1 s on 4 vCPUs (AMD EPYC).", "Together these used 10 vCPU-hours."]}}